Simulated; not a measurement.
{"formula": "CaMg3Cu8", "space_group": "R3m", "property": "electric field gradients and quadrupole couplings", "method": {"name": "r²SCAN", "program": "dft", "known_error": "In our tests on 74 crystals, 83 quadrupole couplings of various elements lay typically 10% from the measured ones, and within 25% four times in five, though small ones can be far off."}, "notes": ["The gradients are for atoms at rest. Vzz is the tensor's principal value of largest size. A coupling is the size of eQVzz/h, for the isotope's tabulated quadrupole moment Q (Stone, IAEA, INDC(NDS)-0833, 2021). A site's number counts its element's sites in the structure's order."], "caution": "Some of these results are doubtful; see the notes after them.", "structure": {"cell": {"a": 4.985, "c": 24.674}, "sites": [["Ca", "3a", 0, 0, 0], ["Mg", "3a", 0, 0, 0.1285], ["Mg", "3a", 0, 0, 0.4981], ["Mg", "3a", 0, 0, 0.6173], ["Cu", "3a", 0, 0, 0.3112], ["Cu", "3a", 0, 0, 0.8121], ["Cu", "9b", 0.1661, 0.8339, 0.3977], ["Cu", "9b", 0.1677, 0.8323, 0.8935]], "relaxed_in": "r²SCAN", "starting_structure": "a calculated one from the Alexandria database"}, "values": {"sites": {"Ca": {"Vzz_1e21_V_per_m2": -0.58, "asymmetry": 0.0, "isotope": "43Ca", "quadrupole_coupling_size_MHz": 0.573, "highest_NQR_line_MHz": 0.123}, "Mg1": {"Vzz_1e21_V_per_m2": -0.2, "asymmetry": 0.0, "isotope": "25Mg", "quadrupole_coupling_size_MHz": 0.97, "highest_NQR_line_MHz": 0.291}, "Mg2": {"Vzz_1e21_V_per_m2": 0.15, "asymmetry": 0.0, "isotope": "25Mg", "quadrupole_coupling_size_MHz": 0.702, "highest_NQR_line_MHz": 0.211}, "Mg3": {"Vzz_1e21_V_per_m2": 0.3, "asymmetry": 0.0, "isotope": "25Mg", "quadrupole_coupling_size_MHz": 1.42, "highest_NQR_line_MHz": 0.426}, "Cu1": {"Vzz_1e21_V_per_m2": -6.17, "asymmetry": 0.0, "Vzz_axis": "along c", "isotope": "63Cu", "quadrupole_coupling_size_MHz": 32.8, "highest_NQR_line_MHz": 16.4}, "Cu2": {"Vzz_1e21_V_per_m2": -5.02, "asymmetry": 0.0, "Vzz_axis": "along c", "isotope": "63Cu", "quadrupole_coupling_size_MHz": 26.7, "highest_NQR_line_MHz": 13.4}, "Cu3": {"Vzz_1e21_V_per_m2": -5.57, "asymmetry": 0.31, "Vzz_axis": "at 34° to its shortest bond (to Cu)", "isotope": "63Cu", "quadrupole_coupling_size_MHz": 29.6, "highest_NQR_line_MHz": 15.1}, "Cu4": {"Vzz_1e21_V_per_m2": -5.4, "asymmetry": 0.25, "Vzz_axis": "at 34° to its shortest bond (to Cu)", "isotope": "63Cu", "quadrupole_coupling_size_MHz": 28.7, "highest_NQR_line_MHz": 14.5}}}, "ground_state": {"method": "r²SCAN", "program": "dft", "energy_above_hull_meV_per_atom": 4, "magnetic_order": "none"}, "notes_on_the_results": {"notes": ["By Löwdin's projections, Cu1's d orbitals hold 9.79 electrons, and dxy + dx²−y² − (dxz + dyz)/2 − dz² is +0.02, with z along the axis of Vzz; Cu3's d orbitals hold 9.80 electrons, and dxy + dx²−y² − (dxz + dyz)/2 − dz² is +0.02, with z along the axis of Vzz; Cu4's d orbitals hold 9.81 electrons, and dxy + dx²−y² − (dxz + dyz)/2 − dz² is +0.02, with z along the axis of Vzz. These counts move charge from anions to cations, so they compare only between sites with like neighbours, and to about 0.03 electron. A positive imbalance makes Vzz more positive, but uneven p orbitals, which aren't counted, often outweigh it.", "At Ca, Mg1, Mg2 and Mg3, a coarser mesh of k-points may change the gradient by up to a quarter, or by 0.04 × 10²¹ V/m² where it is small."]}, "run_times": {"this_property": ["r²SCAN single point with electric field gradients (12 atoms, 1,323 k-points): 27 s on 16 vCPUs (AMD EPYC).", "r²SCAN single point with electric field gradients (12 atoms, 500 k-points): 44 s on 4 vCPUs (AMD EPYC).", "r²SCAN single point (12 atoms, 500 k-points): 63 s on 4 vCPUs (AMD EPYC).", "Together these used 14 vCPU-minutes."]}}